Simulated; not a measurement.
{"material": "amorphous In₃₅Si₃₀Sn₁₈Ga₁₇ oxide", "family": "amorphous oxide semiconductors", "design": {"base": "In", "second": "Si", "second_percent": 30, "third": "Sn", "third_percent": 18, "fourth": "Ga", "fourth_percent": 17}, "nominal_atomic_percent": {"Ga": 6.2, "In": 12.77, "O": 63.5, "Si": 10.95, "Sn": 6.57}, "method": "One cell of this glass, which learned potentials quenched from the melt and DFT then relaxed. One cell's values scatter about the glass's. Springs kept the hot anions from pairing. So fast a quench leaves more disorder than a real glass has, and the composition may really crystallise or unmix. VASP then calculated the cells in r²SCAN+rVV10 at one k-point, without spin. A cell counts as relaxed if no force is over 0.15 eV/Å. A learned potential proposes how the ions follow a strain or a field, and directions in which it slides are pinned. That can leave one cell's modulus a fifth too high. The moduli are Voigt's averages, an upper bound. Neighbours are counted within 1.32 times the cation's usual distance to its three nearest anions, and their means are over the cations. The mean bond length averages each kind of bond's median. The formation energy is from the elements' crystals and molecules, whose runs had their own cutoff and k-meshes, with no correction. The electrons' responses are plain r²SCAN's. The spectrum is of independent electrons on a finer mesh, with the empty bands raised by HSE06's shift. Tauc's line is fitted where α is 30,000 to 200,000 per cm, and no gap is given where it ends well below the cells' lowest transitions. The index is at 633 nm, from ε∞ in a finite field, with that spectrum's dispersion.", "check_against_measurements": {"summary": "Against measurements on dense films and bulk glasses of oxides and oxynitrides, this method's mean error, and its root-mean-square error in a change, were: density 1% low and 5% (45 cases); Young's modulus 18% low and 21% (29 cases); index 1% high and 3% (34 cases); dielectric constant κ 3% low and 37% (76 cases); Tauc gap 13% low and 23% (31 cases, and 1 with no value). Over amorphous materials of all sorts, they were 1% high and 2% for 50 bond lengths, and 1% high and 13% for 53 coordination numbers. No formation energy or thermal conductivity was compared.", "properties": {"density": {"bar": "met", "least_change_taken_as_resolved": "12%"}, "Young's modulus": {"bar": "missed, with an error in a change of 21% (23% among films), against a bar of 11% and 64% for predicting no change", "least_change_taken_as_resolved": "26%"}, "refractive index": {"bar": "missed, with an error in a change of 4.1% among films, against a bar of 3.5% and 19% for predicting no change", "least_change_taken_as_resolved": "7%"}, "dielectric constant κ": {"bar": "missed, with an error in a change of 37% (45% among films), against a bar of 15% and 90% for predicting no change", "least_change_taken_as_resolved": "57%"}, "mean bond length": {"bar": "missed, with an error in a change of 2.7% among films, against a bar of 2% and 22% for predicting no change", "least_change_taken_as_resolved": "4%"}, "mean coordination number": {"bar": "missed, with an error in a change of 13% (15% among films), against a bar of 10% and 69% for predicting no change", "least_change_taken_as_resolved": "17%"}}}, "atoms_in_the_cell": {"Ga": 6, "In": 14, "O": 66, "Si": 11, "Sn": 7}, "density_g_per_cm3": 4.886, "youngs_modulus_gpa": 77.91, "mean_coordination": 4.842, "mean_bond_length_angstrom": 1.969, "formation_energy_ev_per_atom": -2.147, "static_dielectric_constant": 9.838, "refractive_index": 1.815, "tauc_gap_ev": 3.43, "bulk_modulus_gpa": 60.643, "shear_modulus_gpa": 30.294, "electronic_dielectric_constant": 3.194, "hse06_gap_between_levels_at_gamma_ev": 2.96, "failures": [], "structure_from_the_learned_potential": {"cubic_cell_side_angstrom": 11.3, "positions_angstrom": {"Ga": [[5.646, 8.198, 0.69], [5.979, 7.524, 3.653], [0.684, 3.649, 6.851], [8.14, 5.184, 7.985], [4.831, 10.833, 7.863], [5.518, 6.516, 6.869]], "In": [[8.412, 2.395, 1.08], [2.367, 6.294, 7.984], [0.208, 8.845, 8.391], [11.296, 5.934, 4.882], [9.316, 2.361, 8.65], [0.149, 3.065, 3.132], [6.199, 2.67, 7.391], [10.632, 11.257, 3.038], [1.48, 0.915, 8.196], [1.085, 5.392, 1.423], [2.782, 8.579, 1.504], [9.072, 2.353, 5.292], [8.087, 6.019, 11.289], [9.27, 10.277, 11.252]], "O": [[4.505, 2.528, 8.478], [5.039, 0.562, 2.965], [11.188, 9.864, 4.586], [4.288, 9.157, 0.002], [8.226, 3.935, 4.22], [0.879, 7.42, 3.838], [5.995, 6.56, 11.162], [1.768, 9.674, 2.849], [5.776, 10.89, 9.54], [8.002, 9.858, 6.077], [6.292, 2.407, 5.127], [11.022, 0.061, 0.987], [3.373, 2.543, 4.575], [1.936, 4.368, 3.285], [4.468, 4.476, 10.302], [3.254, 11.196, 8.827], [5.862, 4.735, 6.408], [7.515, 6.784, 7.459], [9.576, 6.929, 10.288], [6.514, 2.576, 1.977], [1.052, 5.404, 6.528], [9.391, 0.421, 4.615], [9.245, 6.559, 4.822], [2.33, 8.997, 5.353], [10.872, 3.576, 5.29], [8.455, 10.565, 9.392], [6.778, 5.872, 3.255], [8.85, 7.098, 1.787], [10.104, 8.525, 6.861], [2.165, 6.869, 0.693], [1.671, 2.056, 6.449], [3.71, 6.965, 6.379], [8.153, 3.503, 7.206], [0.628, 0.841, 10.09], [4.809, 7.976, 2.336], [7.71, 0.555, 0.124], [9.782, 1.97, 2.591], [7.344, 8.865, 0.742], [2.604, 4.361, 8.354], [0.896, 3.285, 1.172], [9.491, 1.165, 7.009], [11.223, 9.629, 10.387], [4.902, 6.457, 8.656], [6.23, 7.499, 5.447], [7.451, 8.643, 3.458], [10.775, 5.138, 2.916], [2.28, 8.418, 7.918], [3.189, 0.215, 5.39], [4.858, 1.123, 0.393], [4.562, 9.376, 6.871], [1.062, 1.292, 3.909], [9.866, 4.983, 8.557], [0.166, 4.974, 10.661], [0.299, 10.696, 7.425], [0.189, 2.784, 8.442], [3.896, 2.852, 2.091], [7.295, 1.705, 9.042], [8.498, 4.508, 1.273], [2.491, 2.572, 10.158], [7.036, 4.974, 9.546], [9.766, 2.561, 10.655], [4.465, 4.793, 3.829], [5.699, 0.628, 6.731], [2.211, 10.547, 0.24], [9.41, 9.711, 1.965], [0.503, 6.86, 8.93]], "Si": [[0.698, 10.888, 11.111], [10.665, 5.944, 9.617], [1.199, 8.955, 4.188], [5.128, 1.788, 1.84], [3.232, 8.532, 6.582], [5.533, 5.613, 9.871], [7.275, 0.299, 9.841], [3.394, 3.704, 3.371], [3.549, 3.487, 9.336], [2.202, 1.441, 5.027], [8.265, 8.596, 2.094]], "Sn": [[5.011, 0.891, 4.88], [6.26, 4.309, 4.464], [8.264, 7.938, 5.974], [3.984, 11.038, 10.695], [8.783, 5.499, 3.047], [0.491, 2.915, 10.576], [9.883, 10.585, 6.231]]}}, "structure_relaxed_by_dft": {"cubic_cell_side_angstrom": 11.279, "positions_angstrom": {"Ga": [[5.628, 8.197, 0.67], [5.944, 7.499, 3.632], [0.727, 3.659, 6.857], [8.104, 5.162, 7.948], [4.828, 10.8, 7.838], [5.507, 6.524, 6.881]], "In": [[8.42, 2.375, 1.076], [2.386, 6.273, 7.986], [0.208, 8.811, 8.381], [11.269, 5.92, 4.88], [9.32, 2.351, 8.625], [0.169, 3.07, 3.132], [6.2, 2.65, 7.379], [10.596, 11.234, 3.035], [1.459, 0.897, 8.169], [1.064, 5.408, 1.42], [2.759, 8.603, 1.486], [9.082, 2.342, 5.256], [8.074, 6.007, 11.255], [9.246, 10.197, 11.218]], "O": [[4.506, 2.498, 8.467], [5.029, 0.571, 2.939], [11.155, 9.847, 4.596], [4.272, 9.17, 11.258], [8.22, 3.947, 4.24], [0.859, 7.406, 3.816], [5.972, 6.541, 11.15], [1.725, 9.682, 2.834], [5.766, 10.871, 9.517], [7.964, 9.833, 6.109], [6.261, 2.419, 5.1], [10.966, 0.079, 0.981], [3.361, 2.537, 4.553], [1.938, 4.396, 3.284], [4.44, 4.445, 10.298], [3.24, 11.166, 8.792], [5.891, 4.732, 6.447], [7.489, 6.796, 7.477], [9.559, 6.946, 10.269], [6.537, 2.571, 1.968], [1.072, 5.422, 6.522], [9.316, 0.391, 4.598], [9.219, 6.552, 4.8], [2.328, 8.973, 5.325], [10.878, 3.582, 5.287], [8.441, 10.506, 9.347], [6.756, 5.85, 3.219], [8.827, 7.079, 1.778], [10.085, 8.472, 6.845], [2.152, 6.881, 0.686], [1.683, 2.047, 6.439], [3.7, 6.935, 6.358], [8.159, 3.476, 7.17], [0.594, 0.833, 10.054], [4.773, 7.983, 2.318], [7.725, 0.53, 0.109], [9.764, 1.988, 2.625], [7.343, 8.852, 0.725], [2.585, 4.321, 8.343], [0.922, 3.278, 1.178], [9.525, 1.162, 6.985], [11.216, 9.593, 10.386], [4.847, 6.442, 8.662], [6.224, 7.458, 5.426], [7.418, 8.63, 3.449], [10.755, 5.141, 2.903], [2.279, 8.405, 7.897], [3.198, 0.205, 5.372], [4.85, 1.16, 0.376], [4.577, 9.327, 6.852], [1.05, 1.278, 3.906], [9.832, 4.983, 8.55], [0.151, 4.965, 10.659], [0.29, 10.653, 7.412], [0.197, 2.792, 8.435], [3.929, 2.904, 2.098], [7.305, 1.69, 9.009], [8.497, 4.491, 1.252], [2.487, 2.527, 10.154], [7.001, 4.96, 9.518], [9.748, 2.56, 10.638], [4.45, 4.818, 3.902], [5.702, 0.62, 6.701], [2.206, 10.582, 0.26], [9.409, 9.676, 1.975], [0.52, 6.835, 8.925]], "Si": [[0.681, 10.88, 11.099], [10.642, 5.938, 9.605], [1.181, 8.941, 4.175], [5.134, 1.814, 1.828], [3.228, 8.507, 6.556], [5.499, 5.59, 9.87], [7.278, 0.28, 9.807], [3.398, 3.733, 3.382], [3.538, 3.447, 9.328], [2.203, 1.431, 5.014], [8.249, 8.577, 2.095]], "Sn": [[5.012, 0.887, 4.855], [6.259, 4.334, 4.494], [8.245, 7.917, 5.968], [3.966, 11.057, 10.66], [8.764, 5.475, 3.025], [0.49, 2.903, 10.57], [9.849, 10.556, 6.226]]}}, "run_times": ["melt and quench on the learned potential PET-MAD-S 1.6 (with VASP's single points, to correct its pressure), 6 runs (99 to 104 atoms): 3,013 to 6,318 s each on 16 vCPUs (AMD EPYC, Intel Xeon).", "r²SCAN+rVV10 relaxation in VASP, 6 runs (99 to 104 atoms): 968 to 8,436 s each on 16 vCPUs (AMD EPYC, Intel Xeon).", "r²SCAN response to a field in VASP, 4 runs (99 to 104 atoms): 2,046 to 2,713 s each on 16 vCPUs (AMD EPYC).", "r²SCAN+rVV10 force constants in VASP, 4 runs (99 to 104 atoms): 1,353 to 2,428 s each on 16 vCPUs (AMD EPYC, Intel Xeon).", "r²SCAN+rVV10 elastic constants in VASP, 6 runs (99 to 104 atoms): 2,534 to 3,708 s each on 16 vCPUs (AMD EPYC).", "HSE06 levels in VASP, 4 runs (99 to 104 atoms): 257 to 368 s each on 16 vCPUs (AMD EPYC, Intel Xeon).", "r²SCAN optical spectrum in VASP, 4 runs (99 to 104 atoms): 1,806 to 2,515 s each on 16 vCPUs (AMD EPYC, Intel Xeon)."]}